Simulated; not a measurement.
{"material": "Hf0.5Zr0.5O2 with La on 12.5% of the cation sites and F on 6.25% of the anion sites, stress-free", "wanted": "its permittivity, stiffness and piezoelectric constants", "series": ["Hf0.5Zr0.5O2 with 4 X on cation sites and 4 F on anion sites, in a cell of 32 formula units, stress-free: the element X changes", "Hf0.5Zr0.5O2 with n La on cation sites and n F on anion sites, in a cell of 32 formula units, stress-free: the number n changes", "Fluorite oxides with 4 La on cation sites and 4 F on anion sites, in a cell of 32 formula units, stress-free: the host changes"], "method": "Plane-wave PAW DFT in our DFT code, at 0 K, in a neutral periodic cell of 32 formula units, Hf14Zr14La4O60F4, with a smooth cutoff centred at 570 eV (510 in HSE06). Structures were searched with the learned potential PET-MAD, and relaxed on the forces of r²SCAN+rVV10. The cations are in one fixed quasi-random arrangement. Vacancies and guest anions are on the lowest sites that a search of each stress-free phase found. The search for the tetragonal phase leans against forms in which Hf and Zr lose their eighth bond, so such a form can lie lower. The cell's edges are relaxed and its angles held, but for the monoclinic one. Values in r²SCAN, PBEsol, LDA and HSE06 are each relaxed again in that functional, on its own lattice. Gaps are between the last filled and the first empty level on four k-points that include Γ, after a search for lower electronic states. Optical permittivities and Born charges are by perturbation theory, on k-points that our DFT code refines. The ions' harmonic response, the stiffness and the Berry phases are by finite differences on the k-point (¼, ¼, ¼), and in HSE06 on those four points.", "definitions": "Permittivities are relative and at fixed strain, stiffnesses are at fixed field, and piezoelectric constants are the proper ones. All are those of one domain, with no part from moving walls, hopping defects or a change of phase. Axes 1, 2 and 3 are x, y and z, which lie along or near each cell's a, b and c. In the polar phase a is the long axis, and c points along the polarisation as counted from the fluorite structure. The tetragonal phase has a cell like the fluorite's, and its fourfold axis is that of its largest shift, which is usually a. d33f is along c, with the plane across it clamped. A mean is a third of the trace. The effective polar frequency is that at which one vibration with all the Born charges' strength would give the ions' part of the permittivity. The shifts are means along axis 3, for a field or a strain along it, and linearity is tested only there. Coordinations are Hoppe's effective ones.", "known_errors": ["Mean errors of r²SCAN+rVV10 against measurements at room temperature, with marks that were set beforehand: monoclinic and polar fluorites' static permittivity, 17% on 4 values (mark 25%); bulk yttria-stabilised zirconia's static permittivity, 21% on 4 values (mark 20%) and 44% on 1 change with doping, which misses; doped tetragonal and cubic films' static permittivity, 41% on 6 values (mark 25%), which misses; yttria-stabilised zirconia's optical permittivity, 9% on 1 value (mark 10%).", "For HfO2 and its alloys alone, the sizes were off by these amounts: static permittivity −31 to +145% (8 values).", "For ZrO2 and its alloys alone, the sizes were off by these amounts: static permittivity −11 to +27% (6 values); optical permittivity +9% (1 value).", "Laboratories differ by up to about half on these permittivities. Stiffnesses, piezoelectric constants, strained films and uncompensated vacancies weren't checked against measurements.", "Against denser k-meshes, in one or two doped cells, the semilocal permittivities, stiffnesses and e33 moved by 0.2% at most, and the shears' e by under 2%, but the one k-point splits tetragonal HfO2's two equal principal values by up to 6%.", "In 16 polar cells VASP, along our DFT code's patterns of shifts, differed on average by 2.9% in the ions' part of ε33, 3.7% in e33 and 0.6% in C33.", "In 3 doped hafnias, the standard deviation between two or three quasi-random arrangements was 0 to 2% in the monoclinic phase's mean static permittivity, 1 to 5% in the polar one's, 18 to 39% in the tetragonal one's and 7 to 43% in e33.", "In 5 doped zirconias, the standard deviation between two or three quasi-random arrangements was 0 to 1% in the monoclinic phase's mean static permittivity, 1 to 10% in the polar one's, 2 to 7% in the tetragonal one's and 3 to 32% in e33."], "doubts": ["Some of these results are doubtful; see the notes after them."], "phases": {"polar orthorhombic (Pca2₁)": {"mean_static_permittivity": {"r²SCAN+rVV10": 23.9, "r²SCAN": 24.8, "PBEsol": 25.4, "LDA": 23.9, "HSE06": 24.2}, "static_permittivity_11_22_33": {"r²SCAN+rVV10": [20.6, 24.7, 26.3], "r²SCAN": [21.2, 25.8, 27.4], "PBEsol": [21.8, 26.6, 27.8], "LDA": [20.6, 24.8, 26.4], "HSE06": [20.4, 25.0, 27.1]}, "mean_optical_permittivity": {"r²SCAN+rVV10": 4.7, "r²SCAN": 4.67, "PBEsol": 5.1, "LDA": 5.11, "HSE06": 4.37}, "e33_C_per_m2": {"r²SCAN+rVV10": -1.38, "r²SCAN": -1.31, "PBEsol": -1.28, "LDA": -1.39, "HSE06": -1.35}, "e31_C_per_m2": {"r²SCAN+rVV10": -1.58, "r²SCAN": -1.96, "PBEsol": -1.52, "LDA": -1.07, "HSE06": -2.23}, "e32_C_per_m2": {"r²SCAN+rVV10": -1.17, "r²SCAN": -1.23, "PBEsol": -1.13, "LDA": -1.04, "HSE06": -1.29}, "e15_C_per_m2": {"r²SCAN+rVV10": -0.19, "r²SCAN": -0.28, "PBEsol": -0.18, "LDA": -0.07, "HSE06": -0.34}, "e24_C_per_m2": {"r²SCAN+rVV10": 0.63, "r²SCAN": 0.61, "PBEsol": 0.65, "LDA": 0.69, "HSE06": 0.52}, "d33_pm_per_V": {"r²SCAN+rVV10": -2.3, "r²SCAN": -1.7, "PBEsol": -2.0, "LDA": -2.8, "HSE06": -1.7}, "d31_pm_per_V": {"r²SCAN+rVV10": -3.7, "r²SCAN": -5.8, "PBEsol": -3.8, "LDA": -1.6, "HSE06": -7.4}, "d32_pm_per_V": {"r²SCAN+rVV10": -1.1, "r²SCAN": -0.9, "PBEsol": -1.1, "LDA": -1.1, "HSE06": -0.8}, "d15_pm_per_V": {"r²SCAN+rVV10": -2.6, "r²SCAN": -4.1, "PBEsol": -2.7, "LDA": -1.0, "HSE06": -5.3}, "d24_pm_per_V": {"r²SCAN+rVV10": 7.9, "r²SCAN": 7.9, "PBEsol": 8.8, "LDA": 8.7, "HSE06": 6.5}, "d33f_pm_per_V": {"r²SCAN+rVV10": -3.82, "r²SCAN": -3.65, "PBEsol": -3.62, "LDA": -3.75, "HSE06": -3.72}, "C11_C22_C33_GPa": {"r²SCAN+rVV10": [317, 353, 362], "r²SCAN": [289, 349, 359], "PBEsol": [306, 342, 352], "LDA": [344, 362, 372], "HSE06": [271, 356, 364]}, "C23_C13_C12_GPa": {"r²SCAN+rVV10": [136, 113, 131], "r²SCAN": [132, 100, 118], "PBEsol": [133, 112, 127], "LDA": [145, 131, 146], "HSE06": [130, 88, 110]}, "C44_C55_C66_GPa": {"r²SCAN+rVV10": [81, 75, 99], "r²SCAN": [79, 68, 95], "PBEsol": [76, 69, 93], "LDA": [81, 78, 100], "HSE06": [81, 64, 94]}, "Hill_bulk_and_shear_moduli_GPa": {"r²SCAN+rVV10": [198, 93], "r²SCAN": [187, 90], "PBEsol": [193, 88], "LDA": [213, 94], "HSE06": [180, 90]}, "gap_eV": {"r²SCAN+rVV10": 4.46, "r²SCAN": 4.48, "PBEsol": 3.93, "LDA": 3.92, "HSE06": 5.65}, "lattice_constants_A": {"r²SCAN+rVV10": [5.327, 5.122, 5.17], "r²SCAN": [5.347, 5.135, 5.183], "PBEsol": [5.316, 5.116, 5.161], "LDA": [5.265, 5.077, 5.121], "HSE06": [5.343, 5.129, 5.176]}, "what_explains_them_in_r²SCAN+rVV10": {"volume_per_cation_site_A3": 35.27, "density_g_per_cm3": 7.898, "by_element": {"La": {"coordination": 7.1, "bond_A": 2.403, "bader_charge_e": 2.17, "mean_born_charge_e": 4.3, "shift_against_O_pm_per_MV_per_cm": 1.18, "shift_against_O_pm_per_percent_of_strain": -1.79}, "Hf": {"coordination": 6.6, "bond_A": 2.133, "bader_charge_e": 2.73, "mean_born_charge_e": 5.18, "shift_against_O_pm_per_MV_per_cm": 0.89, "shift_against_O_pm_per_percent_of_strain": -0.93}, "Zr": {"coordination": 6.6, "bond_A": 2.145, "bader_charge_e": 2.69, "mean_born_charge_e": 5.28, "shift_against_O_pm_per_MV_per_cm": 0.9, "shift_against_O_pm_per_percent_of_strain": -0.9}, "O": {"coordination": 3.3, "bond_A": 2.149, "bader_charge_e": -1.35, "mean_born_charge_e": -2.62}, "F": {"coordination": 2.6, "bond_A": 2.218, "bader_charge_e": -0.81, "mean_born_charge_e": -1.58, "shift_against_O_pm_per_MV_per_cm": -0.82, "shift_against_O_pm_per_percent_of_strain": 1.25}}, "largest_shear_stress_that_the_held_shape_leaves_GPa": 1.3, "anions'_mean_polar_shift_A": 0.254, "vacancies'_and_guest_anions'_sites": [{"what": "F", "bonded_sites": ["Hf", "La", "Zr"], "nearest_dopant_A": 2.2}, {"what": "F", "bonded_sites": ["Hf", "La", "Zr"], "nearest_dopant_A": 2.1}, {"what": "F", "bonded_sites": ["Hf", "Hf", "Zr"], "nearest_dopant_A": 3.5}, {"what": "F", "bonded_sites": ["Hf", "Zr", "Zr"], "nearest_dopant_A": 4.4}], "effective_polar_frequency_per_cm": 284, "ions'_part_of_the_permittivity_33": {"linear": 21.6, "between fields of ±1 MV/cm": 21.7}, "with_the_ions_clamped": {"e33_C_per_m2": 0.53, "C33_GPa": 410}, "ions'_part_of_e33_C_per_m2": {"linear": -1.91, "between strains of ±0.5%": -1.91}}}, "tetragonal (P4₂/nmc)": {"mean_static_permittivity": {"r²SCAN+rVV10": 30.2, "r²SCAN": 31.0, "PBEsol": 31.2, "LDA": 30.6, "HSE06": 25.2}, "static_permittivity's_principal_values": {"r²SCAN+rVV10": [24.9, 31.4, 34.1], "r²SCAN": [26.1, 31.7, 35.2], "PBEsol": [26.6, 31.1, 35.8], "LDA": [25.2, 30.0, 36.8], "HSE06": [23.0, 24.2, 28.5]}, "mean_optical_permittivity": {"r²SCAN+rVV10": 4.7, "r²SCAN": 4.67, "PBEsol": 5.1, "LDA": 5.13, "HSE06": 4.35}, "Hill_bulk_and_shear_moduli_GPa": {"r²SCAN+rVV10": [188, 69]}, "gap_eV": {"r²SCAN+rVV10": 4.54, "r²SCAN": 4.56, "PBEsol": 4.03, "LDA": 4.02, "HSE06": 5.74}, "lattice_constants_A": {"r²SCAN+rVV10": [5.24, 5.178, 5.186], "r²SCAN": [5.257, 5.195, 5.202], "PBEsol": [5.223, 5.173, 5.181], "LDA": [5.174, 5.126, 5.134], "HSE06": [5.236, 5.203, 5.213]}, "share_of_Hf_and_Zr_with_eight_bonds_of_those_that_vacancies_allow": {"r²SCAN+rVV10": 0.36, "r²SCAN": 0.29, "PBEsol": 0.32, "LDA": 0.39, "HSE06": 0.18}, "what_explains_them_in_r²SCAN+rVV10": {"volume_per_cation_site_A3": 35.18, "density_g_per_cm3": 7.917, "by_element": {"La": {"coordination": 7.8, "bond_A": 2.435, "bader_charge_e": 2.16, "mean_born_charge_e": 4.21, "shift_against_O_pm_per_MV_per_cm": 0.9}, "Hf": {"coordination": 6.3, "bond_A": 2.125, "bader_charge_e": 2.73, "mean_born_charge_e": 5.21, "shift_against_O_pm_per_MV_per_cm": 1.24}, "Zr": {"coordination": 6.8, "bond_A": 2.153, "bader_charge_e": 2.7, "mean_born_charge_e": 5.3, "shift_against_O_pm_per_MV_per_cm": 1.02}, "O": {"coordination": 3.3, "bond_A": 2.156, "bader_charge_e": -1.36, "mean_born_charge_e": -2.63}, "F": {"coordination": 2.6, "bond_A": 2.252, "bader_charge_e": -0.81, "mean_born_charge_e": -1.56, "shift_against_O_pm_per_MV_per_cm": -0.09}}, "largest_shear_stress_that_the_held_shape_leaves_GPa": 1.2, "anions'_mean_tetragonal_shift_along_a_b_c_A": [0.25, 0.02, 0.06], "vacancies'_and_guest_anions'_sites": [{"what": "F", "bonded_sites": ["Hf", "La", "Zr", "Zr"], "nearest_dopant_A": 2.4}, {"what": "F", "bonded_sites": ["Hf", "La", "Zr", "Zr"], "nearest_dopant_A": 2.1}, {"what": "F", "bonded_sites": ["Hf", "Zr", "Zr", "Zr"], "nearest_dopant_A": 4.4}, {"what": "F", "bonded_sites": ["Hf", "Zr", "Zr", "Zr"], "nearest_dopant_A": 4.1}], "effective_polar_frequency_per_cm": 246, "ions'_part_of_the_permittivity_33": {"linear": 25.8, "between fields of ±1 MV/cm": 26.1}}}, "monoclinic (P2₁/c)": {"mean_static_permittivity": {"r²SCAN+rVV10": 19.7, "r²SCAN": 20.2, "PBEsol": 20.5, "LDA": 19.3, "HSE06": 19.6}, "static_permittivity's_principal_values": {"r²SCAN+rVV10": [17.5, 19.5, 22.2], "r²SCAN": [17.9, 20.0, 22.8], "PBEsol": [18.3, 20.2, 23.0], "LDA": [17.2, 19.0, 21.5], "HSE06": [17.5, 19.2, 22.0]}, "mean_optical_permittivity": {"r²SCAN+rVV10": 4.54, "r²SCAN": 4.51, "PBEsol": 4.92, "LDA": 4.93, "HSE06": 4.22}, "Hill_bulk_and_shear_moduli_GPa": {"r²SCAN+rVV10": [190, 80]}, "gap_eV": {"r²SCAN+rVV10": 4.48, "r²SCAN": 4.5, "PBEsol": 3.97, "LDA": 3.95, "HSE06": 5.67}, "lattice_constants_A": {"r²SCAN+rVV10": [5.385, 5.228, 5.231], "r²SCAN": [5.404, 5.245, 5.242], "PBEsol": [5.374, 5.224, 5.229], "LDA": [5.324, 5.178, 5.189], "HSE06": [5.398, 5.248, 5.231]}, "what_explains_them_in_r²SCAN+rVV10": {"angles_deg": [90.0, 90.0, 98.6], "volume_per_cation_site_A3": 36.4, "density_g_per_cm3": 7.652, "by_element": {"La": {"coordination": 6.8, "bond_A": 2.382, "bader_charge_e": 2.17, "mean_born_charge_e": 4.33, "shift_against_O_pm_per_MV_per_cm": 0.64}, "Hf": {"coordination": 6.6, "bond_A": 2.13, "bader_charge_e": 2.72, "mean_born_charge_e": 5.12, "shift_against_O_pm_per_MV_per_cm": 0.58}, "Zr": {"coordination": 6.6, "bond_A": 2.145, "bader_charge_e": 2.68, "mean_born_charge_e": 5.2, "shift_against_O_pm_per_MV_per_cm": 0.62}, "O": {"coordination": 3.3, "bond_A": 2.149, "bader_charge_e": -1.35, "mean_born_charge_e": -2.59}, "F": {"coordination": 2.6, "bond_A": 2.258, "bader_charge_e": -0.81, "mean_born_charge_e": -1.56, "shift_against_O_pm_per_MV_per_cm": -0.12}}, "largest_shear_stress_that_the_held_shape_leaves_GPa": 0.5, "vacancies'_and_guest_anions'_sites": [{"what": "F", "bonded_sites": ["Hf", "La", "Zr"], "nearest_dopant_A": 2.2}, {"what": "F", "bonded_sites": ["La", "Zr", "Zr"], "nearest_dopant_A": 2.1}, {"what": "F", "bonded_sites": ["Hf", "Hf", "La"], "nearest_dopant_A": 2.2}, {"what": "F", "bonded_sites": ["Hf", "La", "Zr"], "nearest_dopant_A": 2.2}], "effective_polar_frequency_per_cm": 313, "ions'_part_of_the_permittivity_33": {"linear": 15.0, "between fields of ±1 MV/cm": 15.0}}}}, "changes": {"from": "Hf0.5Zr0.5O2, stress-free", "the polar phase's mean static permittivity": {"r²SCAN+rVV10": 1.0, "r²SCAN": 1.2, "PBEsol": 1.2, "LDA": 1.2, "HSE06": 1.5, "methods_agree_on_the_sign": "yes"}, "the polar phase's e33, in C/m²": {"r²SCAN+rVV10": 0.14, "r²SCAN": 0.06, "PBEsol": 0.16, "LDA": 0.22, "HSE06": 0.0, "methods_agree_on_the_sign": "too close to tell"}, "the polar phase's d33 with its plane clamped, in pm/V": {"r²SCAN+rVV10": 0.06, "r²SCAN": -0.17, "PBEsol": 0.2, "LDA": 0.41, "HSE06": -0.4, "methods_agree_on_the_sign": "no"}, "the tetragonal phase's mean static permittivity": {"r²SCAN+rVV10": -30.0, "r²SCAN": -46.3, "PBEsol": -32.2, "LDA": -15.6, "HSE06": -37.7, "methods_agree_on_the_sign": "yes"}, "the monoclinic phase's mean static permittivity": {"r²SCAN+rVV10": 1.2, "r²SCAN": 1.4, "PBEsol": 1.1, "LDA": 0.8, "HSE06": 1.5, "methods_agree_on_the_sign": "yes"}}, "r²SCAN+rVV10_structure_of_the_polar_phase": {"cell_A": [[10.654, 0.0, 0.0], [0.0, 10.245, 0.0], [0.0, 0.0, 10.339]], "fractional_positions": {"La": "0.9923 0.0016 0.0011; 0.7628 0.4924 0.7386; 0.4992 0.4967 0.4932; 0.5073 0.2455 0.2427", "Hf": "0.9831 0.9921 0.5022; 0.0163 0.7575 0.2510; 0.9893 0.4950 0.4887; 0.0266 0.2716 0.7441; 0.7327 0.7573 0.4969; 0.7530 0.2559 0.4884; 0.5077 0.7634 0.7567; 0.5132 0.7569 0.2449; 0.4839 0.4958 0.0025; 0.5156 0.2543 0.7601; 0.2631 0.9866 0.2595; 0.2370 0.7625 0.0087; 0.2253 0.7522 0.5057; 0.2347 0.2671 0.0060", "Zr": "0.0071 0.7612 0.7463; 0.9861 0.4954 0.0040; 0.0177 0.2602 0.2531; 0.7522 0.9875 0.7422; 0.7671 0.9908 0.2580; 0.7367 0.7697 0.0153; 0.7670 0.4899 0.2478; 0.7362 0.2634 0.9978; 0.4789 0.9935 0.9989; 0.4725 0.9697 0.5003; 0.2596 0.9915 0.7515; 0.2781 0.4776 0.7462; 0.2616 0.4943 0.2494; 0.2366 0.2512 0.4993", "O": "0.8517 0.8596 0.8694; 0.8791 0.8531 0.6242; 0.8657 0.8559 0.3794; 0.8777 0.8491 0.1354; 0.9466 0.5985 0.8296; 0.8259 0.5913 0.5395; 0.9352 0.5896 0.3098; 0.8179 0.5957 0.0642; 0.8856 0.3369 0.8767; 0.9019 0.3551 0.6122; 0.8747 0.3565 0.3707; 0.8854 0.3637 0.1255; 0.8156 0.0857 0.5714; 0.9338 0.0934 0.3308; 0.8095 0.1074 0.0942; 0.6074 0.8916 0.8777; 0.6256 0.8941 0.6269; 0.6081 0.8771 0.3810; 0.6312 0.9007 0.1323; 0.5989 0.6573 0.6136; 0.6730 0.6515 0.3292; 0.5689 0.6643 0.0728; 0.6073 0.3878 0.8764; 0.6394 0.3467 0.6200; 0.6441 0.3836 0.3670; 0.6377 0.4032 0.1136; 0.6886 0.1550 0.8168; 0.6797 0.1330 0.3510; 0.5699 0.1578 0.0396; 0.3603 0.8562 0.8790; 0.3785 0.8462 0.6316; 0.3585 0.8394 0.3810; 0.3824 0.8588 0.1287; 0.4376 0.5908 0.8240; 0.3127 0.5972 0.5857; 0.4258 0.5928 0.2953; 0.3173 0.5979 0.0619; 0.3708 0.3509 0.8755; 0.3825 0.3396 0.6335; 0.3494 0.3600 0.3747; 0.3726 0.3706 0.1146; 0.4257 0.0872 0.8202; 0.3136 0.0813 0.5762; 0.4210 0.0676 0.3400; 0.3219 0.1004 0.0871; 0.1211 0.8722 0.8682; 0.1293 0.8912 0.6243; 0.1114 0.8910 0.3785; 0.1426 0.8851 0.1357; 0.0658 0.6541 0.5804; 0.1739 0.6530 0.3348; 0.0708 0.6626 0.0742; 0.1274 0.3976 0.8730; 0.1414 0.3893 0.6245; 0.1144 0.3894 0.3746; 0.1325 0.4055 0.1240; 0.1691 0.1488 0.8371; 0.0704 0.1532 0.5783; 0.1805 0.1517 0.3285; 0.0801 0.1783 0.0863", "F": "0.9322 0.0909 0.7894; 0.6739 0.6689 0.8475; 0.5548 0.1339 0.5862; 0.1913 0.6505 0.8247"}}, "notes_on_the_results": {"doubts": ["In every method the tetragonal cell has distorted with the cell's own period, and only 18 to 39% of the Hf and Zr that could have eight bonds keep them. That can halve its permittivity."]}, "run_times": ["one phase's search with PET-MAD, and its r²SCAN+rVV10 relaxations in our DFT code, 6 runs (96 atoms): 800 to 9,708 s each on 8 vCPUs (AMD EPYC, Intel Xeon).", "r²SCAN+rVV10 relaxations and responses to fields and strains, for 3 phases, in our DFT code (96 atoms): 3,760 s on 16 vCPUs (AMD EPYC 9R45).", "the phases relaxed again in r²SCAN, in our DFT code, with steps from PET-MAD (96 atoms): 200 s on 8 vCPUs (Intel Xeon).", "r²SCAN relaxations and responses to fields and strains, for 3 phases, in our DFT code (96 atoms): 2,374 s on 16 vCPUs (Intel Xeon).", "the phases relaxed again in PBEsol, in our DFT code, with steps from PET-MAD (96 atoms): 209 s on 8 vCPUs (Intel Xeon).", "PBEsol relaxations and responses to fields and strains, for 3 phases, in our DFT code (96 atoms): 3,575 s on 16 vCPUs (Intel Xeon).", "the phases relaxed again in LDA, in our DFT code, with steps from PET-MAD (96 atoms): 168 s on 8 vCPUs (Intel Xeon).", "LDA relaxations and responses to fields and strains, for 3 phases, in our DFT code (96 atoms): 1,705 s on 16 vCPUs (Intel Xeon 6975P-C).", "HSE06 relaxations and responses to fields and strains, for 3 phases, in our DFT code (96 atoms): 517 s on one H100."]}